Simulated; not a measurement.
{"formula": "Tl2NiNp3O12", "space_group": "C2/m", "property": "relaxed structure and formation energy", "method": {"name": "r²SCAN", "program": "dft", "known_error": "On compounds of Pa to Cm in our tests, with or without rVV10, it missed over 50 measured formation enthalpies by 0.07 to 0.08 eV per atom and 147 volumes by 2.2% on average."}, "notes": ["The values with spin–orbit coupling rest on a further run, with no atom moved and the spins started along c. All the others leave it out. With Pa to Cm we haven't tested the coupling's effect on the formation energy against measurement, and it can differ much between functionals and between programs.", "The hull is built from a list of measured and predicted phases of these elements, in the same method. Most of those were relaxed by a learned potential and then loosely by DFT, which in a few left the potential's cell as it was.", "In our tests the cohesive energies of 22 transition metals missed by 0.4 eV per atom on average, and a compound carries its elements' errors in proportion.", "In our tests the cohesive energies of Th to Cm missed by up to 1 eV per atom.", "Without spin–orbit coupling, which lowers free atoms of Tl, Pb, Bi and Po, the cohesive energy is too high.", "A label such as Np1 counts that element's sites, in the structure's order.", "Our list of phases has no other structure of this formula, so none was compared.", "A partly filled 5f shell has several states in r²SCAN, and a calculation can end in one that is up to 0.1 eV per atom above the lowest, with another gap and another ranking of the magnetic orders. An order of the 5f electrons can distort a crystal far more here than it really does: in our tests it strained a cubic one by 3.5%.", "The moments on neptunium are the spins alone, without the orbital moment, which opposes the spin and is usually as large or larger. The real moments on neptunium, and their order, may be quite different, or they may vanish.", "Neptunium has no stable isotope, so this crystal is radioactive.", "Its two gaps alone don't show whether spin–orbit coupling has inverted the bands.", "With spin–orbit coupling a gap in r²SCAN is usually too narrow, unless the bands are inverted, so it needn't be nearer the real one than the gap without.", "r²SCAN can choose the wrong magnetic order, or give one to a crystal that really has none."], "structure": {"cell": {"a": 12.375, "b": 7.898, "c": 7.32, "beta": 120.22}, "sites": [["Tl", "4i", 0.3261, 0, 0.4974], ["Ni", "2a", 0, 0, 0], ["Np", "2c", 0, 0, 0.5], ["Np", "4e", 0.25, 0.25, 0], ["O", "4i", 0.0608, 0, 0.3103], ["O", "4i", 0.3183, 0, 0.0746], ["O", "8j", 0.1262, 0.1821, 0.0577], ["O", "8j", 0.1347, 0.1955, 0.6815]], "relaxed_in": "r²SCAN", "before_relaxation": {"source": "a calculated one from the Alexandria database", "space_group": "R-3m", "cell": {"a": 7.884, "c": 17.604}, "sites": [["Tl", "6c", 0, 0, 0.3829], ["Ni", "3a", 0, 0, 0], ["Np", "9d", 0.5, 0, 0.5], ["O", "18h", 0.1251, 0.8749, 0.9354], ["O", "18h", 0.1305, 0.8695, 0.1928]]}}, "values": {"formation_energy_eV_per_atom": -2.263, "energy_above_hull_meV_per_atom": 71, "cohesive_energy_eV_per_atom": 5.37, "band_gap_eV": 0.65, "gap_is_direct": true, "least_direct_gap_eV": 0.65, "density_g_per_cm3": 7.36, "volume_Å3_per_atom": 17.17, "magnetic_order": "ferromagnetic", "kind_of_order_is_decided_in_this_method": true, "net_moment_μB_per_formula_unit": 3.0, "formation_energy_with_spin_orbit_eV_per_atom": -2.295, "band_gap_with_spin_orbit_eV": 0.42, "dimensions_of_bonding": 3, "is_polar": false, "nearest_neighbours_Å": {"Np–O": 1.86, "Ni–O": 2.0, "Tl–O": 2.85}, "neighbours": {"Tl": "6 O at 2.85 to 3.25 Å [2 more O at 3.61 Å]", "Ni": "6 O (2 at 2.00 and 4 at 2.01 Å) [NiO₆ octahedron]", "Np1": "6 O (2 at 1.88 and 4 at 2.17 Å, the nearest two 180° apart) [NpO₆ octahedron, uneven bonds]", "Np2": "6 O (2 at 1.86, 2 at 2.08 and 2 at 2.11 Å) [NpO₆ octahedron, uneven bonds, angles 87 to 93°]", "O1": "1 Np at 1.88 Å, 1 Ni at 2.00 Å and 1 Tl at 2.85 Å", "O2 and O4": "2 Np at 2.08 to 2.17 Å (136 to 139° apart) and 1 Tl at 2.89 to 3.05 Å", "O3": "1 Np at 1.86 Å, 1 Ni at 2.01 Å and 1 Tl at 3.25 Å"}, "shortest_distances_of_other_pairs_Å": {"Ni–Np": 3.66, "Tl–Np": 3.82, "Tl–Ni": 3.84, "Np–Np": 3.93}, "lowest_mixture_of_other_formulas": [{"formula": "NiNp3O10", "space_group": "P-1", "share_of_atoms": 0.467, "formation_energy_eV_per_atom": -2.736, "structure_is_by_analogy": true}, {"formula": "Tl2Np2O7", "space_group": "Imma", "share_of_atoms": 0.367, "formation_energy_eV_per_atom": -2.484, "structure_is_by_analogy": true}, {"formula": "Tl2O3", "space_group": "Ia-3", "share_of_atoms": 0.111, "formation_energy_eV_per_atom": -0.783, "structure_is_from": "the Materials Project"}, {"formula": "Ni2O3", "space_group": "R-3c", "share_of_atoms": 0.056, "formation_energy_eV_per_atom": -1.069, "structure_is_by_analogy": true}], "energy_above_that_mixture_meV_per_atom": 71}, "notes_on_the_results": {"notes": ["DFT reaches this structure both by itself and after a learned potential has taken the relaxation's first steps. No distortion of lower symmetry was looked for, except any that an order of spins or orbitals brings, so the crystal may be unstable against one.", "The crystal's relaxation began in space group R-3m with 18 atoms in the primitive cell, and didn't keep that symmetry.", "Through its 6 O, Tl shares faces with 1 Ni and 2 Np, and corners with 3 Np. Through its 6 O, Ni shares faces with 2 Tl, and corners with 6 Np. Through its 6 O, Np1 shares corners with 6 Tl, 2 Ni and 4 Np (Np–O–Np 136°). Through its 6 O, Np2 shares faces with 2 Tl, and corners with 2 Ni and 4 Np (Np–O–Np 136 to 139°).", "The formation energy is relative to hcp Tl, ferromagnetic fcc Ni, α-Np and O₂ molecules.", "The starting structure's symmetry leaves electrons in a partly filled degenerate level, so strains that split it were tried too, and led to this state.", "The band gap is direct, at the zone-boundary point k = (0, 0, 0.5). Both edges of the gap belong to the majority spin. r²SCAN puts the filled 5f levels of neptunium too high and the empty ones too low, so the real gap may be much wider than r²SCAN's, as it was by 1.5 to 2 eV in our tests of three dioxides. Here k is in the reciprocal axes of the conventional cell."]}, "run_times": {"relaxation_and_ground_state": ["The learned potential PET-OMat, first guess at the structure, which DFT may not use (18 atoms): 9 s on 4 vCPUs (Intel Xeon).", "r²SCAN single point, 6 runs (18 atoms): from 26 s (4×4×4 k-mesh, light settings) to 56 s (4×4×4 k-mesh, spin-polarised, light settings) on 4 vCPUs (Intel Xeon), summing to 3.7 min.", "r²SCAN single point, 31 runs (spin-polarised): from 14 s (18 atoms, 50 k-points, light settings) to 2.4 min (36 atoms, 60 k-points) on 16 vCPUs, summing to 27 min.", "r²SCAN relaxation, 7 runs (spin-polarised): from 43 s (18 atoms, 7×7×7 k-mesh, 2 steps) to 46 min (36 atoms, 75 k-points, 23 steps) on 16 vCPUs, summing to 71 min.", "r²SCAN relaxation, unconverged (36 atoms, 75 k-points, spin-polarised, 30 steps): 55 min on 16 vCPUs (Intel Xeon).", "r²SCAN single point with band energies, 3 runs (18 atoms, spin-polarised): from 32 s (48 k-points, bands at 13 k-points) to 83 s (5×5×5 k-mesh, bands at 146 k-points) on 16 vCPUs (Intel Xeon), summing to 2.8 min.", "r²SCAN+SOC single point with band energies, 2 runs (18 atoms, 48 k-points): 4.0 min (bands at 13 k-points) and 5.3 min (with a search for the band edges over many further k-points) on 16 vCPUs.", "Together these used 44 vCPU-hours."]}}